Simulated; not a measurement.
{"formula": "Sc6Pd7Al16", "space_group": "Fm-3m", "property": "thermal expansion", "method": {"name": "the quasi-harmonic approximation to first order (Grüneisen's relation), by finite displacements in r²SCAN", "program": "The DFT code for the forces and stresses, with our own scripts for the phonons and their sums", "known_error": "In our test of r²SCAN on 24 metals, mostly elements, the mean coefficient near 300 K was typically 10% from the measured one, and nine in ten were within 27%."}, "notes": ["The phonons are frozen waves at 2 special wavevectors, in supercells of up to 58 atoms, with the crystal pulled and pushed by up to 0.8%.", "The modes and the stiffness are kept as at 0 K, so above 300 K a real crystal's coefficient usually rises further than these do.", "The full quasi-harmonic approximation, which lets the crystal soften as it swells, is no surer than the first order. Here the full approximation takes each frequency as a straight line in the strain. In our test on seven cubic crystals, a fifth to a third of its rise over the first-order value came from that simplification.", "The listed modes are at the volume of 0 K, and their Grüneisen parameters are for pressure from all sides. A single mode's is less sure than a group's, above all at a low frequency.", "Left out are defects, melting and other changes of phase, and any anharmonicity beyond the modes' shift with strain.", "The spins are held in their order of 0 K at every temperature, so the change of volume as that order is lost, as in Invar, is left out too, as is their heat capacity.", "In our test of r²SCAN on magnetic metals, the mean coefficient was 1% too high for Fe, 18% too high for Co, 19% too low for Ni (against values from memory), and 2.4 times the measured one for Cr, which is near its Néel point.", "A mean coefficient is over the directions, and at one temperature unless a range is named. The bulk moduli are Reuss's bound. Those at 0 and 300 K are the static lattice's at those temperatures' volumes, so they have only the softening that comes from swelling. The modes are grouped by frequency, and their Grüneisen parameters are weighted by heat capacity. Those, the thermal pressures and any compliances are at the volume of 0 K with zero-point motion, and the mean coefficient is the thermal pressure over three times the modulus there."], "caution": "The crystal's structure or ground state is in some doubt; see the notes after the results.", "values": {"mean_linear_expansion_at_300_K_1e-6_per_K": 11.6, "mean_linear_expansion_by_temperature_1e-6_per_K": {"100 K": 6.6, "200 K": 10.4, "300 K": 11.6, "400 K": 12.1, "500 K": 12.4, "700 K": 12.6, "1000 K": 12.8, "1300 K": 12.9}, "mean_linear_expansion_from_300_to_1000_K_1e-6_per_K": 12.5, "fully_quasi_harmonic_expansion_at_300_K_1e-6_per_K": 12.3, "electrons_part_of_expansion_1e-6_per_K": 0.1, "mean_gruneisen_parameter_at_300_K": 1.82, "mean_frequency_by_third_of_the_modes_cm-1": {"lowest": 116, "middle": 210, "highest": 315}, "gruneisen_parameter_by_third_of_the_modes": {"lowest": 2.0, "middle": 1.8, "highest": 1.8}, "part_of_mean_expansion_by_third_of_the_modes_1e-6_per_K": {"lowest": 4.4, "middle": 3.7, "highest": 3.4}, "thermal_pressure_at_300_K_MPa_per_K": 4.2, "zero_point_swelling_percent_of_volume": 0.57, "volume_at_300_K_Å3_per_atom": 16.68, "density_at_300_K_g_per_cm3": 4.97, "static_bulk_modulus_GPa": 122, "bulk_modulus_at_0_K_GPa": 120, "bulk_modulus_at_300_K_GPa": 117, "heat_capacity_at_constant_pressure_at_300_K_J_per_K_mol_atoms": 23.4, "specific_heat_at_300_K_J_per_g_K": 0.47, "electrons_part_of_heat_capacity_J_per_K_mol_atoms": 0.4, "calculated_wavevectors": [{"at": "L", "percent_of_zone": 50.0, "modes_as_cm-1_and_gruneisen_parameter": [[64, 1.9], [64, 1.9], [71, 1.9], [71, 1.9], [79, 3.0], [87, 1.9], [87, 1.9], [97, 1.7], [100, 2.7], [103, 2.4], [103, 2.4], [107, 1.9], [114, 2.0], [119, 2.2], [119, 2.2], [126, 1.8], [126, 1.8], [130, 2.0], [130, 2.0], [136, 1.6], [136, 1.6], [141, 1.7], [141, 1.7], [145, 1.6], [148, 2.1], [155, 2.0], [157, 1.5], [157, 1.5], [157, 2.0], [160, 1.6], [160, 1.6], [167, 1.6], [176, 1.65], [193, 1.79], [196, 1.66], [196, 1.74], [196, 1.74], [200, 1.88], [200, 1.88], [205, 1.55], [209, 1.75], [209, 1.75], [210, 1.78], [210, 1.78], [212, 1.57], [215, 1.74], [216, 1.91], [216, 1.91], [227, 1.77], [227, 1.77], [230, 1.81], [234, 1.94], [235, 1.77], [235, 1.77], [236, 2.02], [240, 1.74], [240, 1.74], [248, 1.87], [252, 1.82], [252, 1.82], [253, 1.6], [253, 1.86], [254, 1.9], [254, 1.9], [261, 1.91], [261, 1.91], [273, 2.0], [273, 2.0], [279, 1.87], [315, 1.85], [321, 1.75], [328, 1.7], [328, 1.7], [328, 1.66], [328, 1.66], [334, 1.73], [335, 1.65], [357, 1.72], [357, 1.72], [359, 1.66], [359, 1.66], [363, 1.71], [368, 1.71], [368, 1.71], [370, 1.62], [370, 1.62], [374, 1.71]]}, {"at": "X", "percent_of_zone": 50.0, "modes_as_cm-1_and_gruneisen_parameter": [[54, 1.3], [75, 2.6], [75, 2.6], [85, 2.2], [85, 2.2], [93, 2.8], [98, 2.7], [100, 1.6], [100, 1.6], [106, 1.9], [106, 1.9], [109, 2.1], [112, 2.0], [117, 2.3], [117, 2.3], [122, 2.0], [131, 1.6], [131, 1.8], [133, 1.9], [133, 1.9], [133, 1.5], [133, 1.6], [135, 2.0], [135, 2.0], [148, 1.6], [148, 1.6], [154, 1.8], [155, 1.9], [157, 1.9], [157, 1.5], [157, 1.5], [174, 1.73], [181, 1.88], [193, 1.63], [194, 1.78], [195, 1.82], [195, 1.82], [199, 1.84], [199, 1.84], [201, 1.75], [206, 1.81], [207, 1.67], [209, 1.26], [216, 1.72], [216, 1.72], [219, 1.78], [223, 1.86], [223, 1.86], [224, 1.82], [231, 1.93], [231, 1.99], [231, 1.99], [232, 1.45], [233, 1.94], [236, 1.6], [236, 1.6], [241, 1.73], [241, 1.73], [242, 1.87], [244, 2.04], [246, 1.96], [257, 1.8], [257, 1.8], [266, 1.86], [266, 1.89], [266, 1.89], [275, 2.04], [275, 2.04], [285, 1.88], [309, 1.73], [321, 1.85], [321, 1.63], [327, 1.68], [327, 1.68], [328, 1.72], [331, 1.7], [331, 1.7], [354, 1.69], [355, 1.74], [361, 1.7], [361, 1.65], [367, 1.71], [367, 1.71], [369, 1.6], [370, 1.68], [370, 1.68], [370, 1.72]]}]}, "structure": {"cell": {"a": 12.408}, "sites": [["Sc", "24e", 0.308, 0, 0], ["Pd", "4a", 0, 0, 0], ["Pd", "24d", 0, 0.25, 0.25], ["Al", "32f", 0.1202, 0.1202, 0.1202], ["Al", "32f", 0.3327, 0.3327, 0.3327]], "relaxed_in": "r²SCAN", "starting_structure": "a calculated one from the Materials Project"}, "ground_state": {"method": "r²SCAN", "program": "dft", "energy_above_hull_meV_per_atom": 6, "magnetic_order": "ferromagnetic", "kind_of_order_is_decided_in_this_method": false}, "notes_on_the_results": {"notes": ["As a check, a set that samples the zone more coarsely (one special wavevector, in a supercell of 58 atoms) gives a mean coefficient of 11.6 × 10⁻⁶/K and a mean Grüneisen parameter of 1.82, both at 300 K. Both sets were chosen by the learned potential PET-OMat, which gives 14.9 × 10⁻⁶/K for the mean coefficient at 300 K, on a structure that the potential relaxed and DFT didn't.", "In the coarser set of wavevectors, the Grüneisen parameters of the groups of modes differ by up to 0.01, and their mean frequencies by up to 1%.", "No mode at these wavevectors has a negative Grüneisen parameter.", "In DFT the crystal has no imaginary mode at the wavevectors that were calculated for these numbers, near the volume that zero-point motion gives it. The electrons are smeared by 0.25 eV, which can hide an instability that comes from states near the Fermi level. The crystal is stable throughout the zone in the learned potential PET-OMat, on a structure that the potential relaxed and DFT didn't.", "A separate calculation of its harmonic spectrum, by frozen waves, found no imaginary mode at its own wavevectors.", "The remaining notes are on the crystal's structure and ground state.", "The magnetic order is undecided, since the lowest states are too close to rank with confidence. DFT often gives a metal weak moments that the real one lacks, so this one's may not be real."]}, "run_times": {"this_property": ["The learned potential PET-OMat, relaxation, and quasi-harmonic phonons in supercells (29-atom unit cell): 3.0 min on 4 vCPUs (Intel Xeon).", "r²SCAN single point, 50 runs (spin-polarised): from 9 s (29 atoms, 5×5×5 k-mesh) to 9.3 min (58 atoms, 32 k-points) on 16 vCPUs, summing to 3.7 h.", "Together these used 59 vCPU-hours."]}}